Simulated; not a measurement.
{"formula": "Ba2ZnBiSb", "space_group": "P2_1/m", "property": "spin–orbit splittings at the band edges", "method": {"name": "r²SCAN with spin–orbit coupling", "program": "dft", "known_error": "In our tests on 11 semiconductors with no atom heavier than tellurium, r²SCAN's split-off energies were typically 5% under the measured ones (in Carrier and Wei, arXiv:cond-mat/0403409), while its gaps are usually too narrow, and its spin splittings have had only one test against measurement (Sakano et al., arXiv:1205.3005)."}, "notes": ["The bands, and so the gap, were made self-consistent with spin–orbit coupling, with no atom moved.", "The remaining notes are on the crystal's structure and ground state.", "Without spin–orbit coupling, the gap in r²SCAN+rVV10 of a compound of Pb, Bi or Po can be far wider than the real one, as it is in PbTe and Bi₂Te₃."], "caution": "The crystal's structure or ground state is in some doubt; see the notes after the results.", "structure": {"cell": {"a": 7.284, "b": 5.01, "c": 10.053, "beta": 93.26}, "sites": [["Ba", "2e", 0.179, 0.25, 0.3644], ["Ba", "2e", 0.2552, 0.25, 0.9011], ["Zn", "2e", 0.5235, 0.25, 0.6392], ["Bi", "2e", 0.6884, 0.25, 0.3856], ["Sb", "2e", 0.7527, 0.25, 0.8615]], "relaxed_in": "r²SCAN+rVV10", "starting_structure": "a calculated one from the Alexandria database"}, "values": {"r²SCAN_gap_without_the_coupling_eV": 0.11, "r²SCAN_gap_with_the_coupling_eV": 0.0}, "ground_state": {"method": "r²SCAN+rVV10", "program": "dft", "energy_above_hull_meV_per_atom": 39, "magnetic_order": "none"}, "notes_on_the_results": {"notes": ["With the coupling any gap is under 0.05 eV in this functional, so there are no band edges to tell of.", "The remaining notes are on the crystal's structure and ground state.", "The crystal's relaxation moved far from the starting structure.", "Spin–orbit coupling takes the ground state's density of states at the Fermi level from 0.00 to 0.05 per eV per atom."]}, "run_times": {"this_property": ["r²SCAN single point, 2 runs (10 atoms): 10 s (32 k-points) and 19 s (108 k-points) on 4 vCPUs (Intel Xeon).", "r²SCAN single point with band energies (10 atoms, 60 k-points, bands at 118 k-points): 27 s on 16 vCPUs (Intel Xeon).", "r²SCAN single point with band energies, 2 runs (10 atoms, 60 k-points): 22 s (bands at 20 k-points) and 33 s (bands at 21 k-points) on 4 vCPUs (Intel Xeon).", "r²SCAN+SOC single point with band energies (10 atoms, 48 k-points, with a search for the band edges over many further k-points): 20 s on 16 vCPUs (Intel Xeon).", "Together these used 18 vCPU-minutes."]}}